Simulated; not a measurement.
{"formula": "SrCaGa2Si2", "space_group": "P6_3/mmc", "property": "optical response and colour of a metal", "method": {"name": "r²SCAN", "program": "dft", "known_error": "In our tests on 21 metals, its reflectance near 633 nm missed the measured one by 4 percentage points in the median, but by 19 to 28 in copper, TiN and AuAl₂, and in an earlier test by 38 in VN."}, "notes": ["The spectrum is that of independent particles, without local fields or spin–orbit coupling. The free electrons' damping isn't calculated, but taken as 0.1 eV. The transitions between bands are smeared by 0.1 eV, and their lifetimes, which would smooth peaks and dips, are left out.", "A reflectance is a flat surface's at normal incidence, and the colour is that of its mirror reflection in daylight. They and ε are means over polarisations. The film is free-standing and has that mean ε, and the sunlight is AM1.5G. The sphere is far smaller than the wavelength, and a value for a range is a mean over photon energy. The dip is the lowest clear local minimum from 390 to 750 nm, and its place is only rough.", "The lowest plasmon is taken as the first energy at which ε₁ rises through zero with an ε₂ under 2, or under 5 if that zero is sharp. The strongest peak of energy loss can lie far higher. Over 8 eV ε₁ often grazes zero, so the plasmon can be many eV wide, and another zero could have counted. Its energy hasn't been tested against measurement."], "values": {"unscreened_plasma_energy_of_free_electrons_eV": 3.11, "least_unscreened_plasma_energy_over_polarisations_eV": 3.06, "polarisation_of_plasmon_and_onset": "none, as they are those of the mean ε", "lowest_plasmon_eV": 13.34, "interband_onset_eV": null, "reflectance_percent": {"450 nm": 43, "550 nm": 44, "633 nm": 41, "650 nm": 40}, "permittivity_at_633_nm": {"ε1": 13, "ε2": 10}, "dip_in_reflectance": {"wavelength_nm": 410, "reflectance_percent": 39}, "interband_ε2": {"0.5 eV": 4.6, "0.75 eV": 32, "1 eV": 15, "1.25 eV": 8.6, "1.5 eV": 8.5, "2 eV": 11, "3 eV": 13, "5 eV": 7.4}, "colour_CIELAB": {"L*": 72, "a*": -4, "b*": 1, "C*": 4}, "sunlight_absorbed_by_an_opaque_piece_percent": 55, "daylight_through_a_10_nm_film_percent": 28, "width_of_hyperbolic_range_eV": 0.1, "absorption_of_a_small_sphere_in_water_um2_per_um3": {"400 to 700 nm": 14, "700 to 1350 nm": 7.0}, "mean_interband_ε2_from_800_to_2500_nm": 15}, "structure": {"cell": {"a": 4.15, "c": 18.243}, "sites": [["Sr", "2a", 0, 0, 0], ["Ca", "2b", 0, 0, 0.25], ["Ga", "4f", "1/3", "2/3", 0.1468], ["Si", "4f", "1/3", "2/3", 0.6207]], "relaxed_in": "r²SCAN", "starting_structure": "a calculated one from the Open Quantum Materials Database"}, "ground_state": {"method": "r²SCAN", "program": "dft", "energy_above_hull_meV_per_atom": 0, "magnetic_order": "none"}, "notes_on_the_results": {"notes": ["The mean ε₁ first rises through zero at 0.53 eV, but with an ε₂ of 13 that is too damped to count as a plasmon. The lowest zero that is sharp, or has little loss, is the plasmon at 13.34 eV.", "Up to 8 eV, the mean ε₂ of the transitions between bands has local peaks of 32 at 0.8 eV, 20 at 2.6 eV and 18 at 3.4 eV. It is already over 1 at 0.3 eV, the lowest energy that is looked at, so no onset is given. A clear window, in which it stays under 1 just above the plasmon, is looked for only where the plasmon lies under 5 eV.", "At 633 nm, depending on the polarisation, it reflects 44% across c and 35% along c, a contrast of 9 points.", "Between 0.5 and 5 eV, a small sphere of it in water absorbs with its most prominent peak at 2.88 eV, where its cross-section for each volume is 17 μm² per μm³ and ε is 2.9 + 4.1i for the polarisation that absorbs most. By 5 eV that cross-section has risen further, to 62. The sphere's plasmon needs ε₁ near −3.5 and a small ε₂.", "From 0.47 eV to 0.57 eV the crystal is hyperbolic: ε₁ is negative for one polarisation and positive for another, and in both larger in size than ε₂. The loss matters least at 0.52 eV, where ε is −17 + 9.5i across c and 28 + 17i along c. Its lower end is set by the positive ε₁, and just beyond it ε is 9.5 + 12i along c. Its upper end is set by the negative ε₁, and just beyond it ε is −7.5 + 8.2i across c."]}, "run_times": {"this_property": ["r²SCAN single point with independent-particle optics (12 atoms, 363 k-points, 153 bands, k·p interpolation between the k-points): 2.0 min on 4 vCPUs (AMD EPYC)."]}}